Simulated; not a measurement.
{"formula": "AgBiSnTe3", "space_group": "P2_1/m", "property": "point defect", "of": {"defect": "Te vacancy", "site": ["Te", "2e", 0.729, 0.25, 0.9814]}, "method": {"name": "r²SCAN+rVV10 supercell at one k-point, searched from several starting structures in PBEsol, corrected for its size, and set against HSE06's band edges", "program": "VASP 6.6.1, with our DFT code for the band edges and the permittivity, and pydefect 0.10.1 for the correction", "known_error": "Seven anion vacancies' levels were 0.6 eV from measured ones on average; formation energies were 0.5 eV off for Schottky and Frenkel pairs, nearly all in halides, and a like calculation of neutral oxygen vacancies was 0.8 eV off."}, "notes": ["Only the nearest neighbours are listed, so longer bonds may be left out.", "The remaining notes are on the crystal's structure and ground state.", "The ground state's two gaps alone don't show whether spin–orbit coupling has inverted the bands.", "r²SCAN+rVV10 puts Cu's and Ag's filled d levels too high, so such a compound's gap is typically 0.6 to 1.1 eV too narrow, and can close.", "With spin–orbit coupling a gap in r²SCAN+rVV10 is usually too narrow, unless the bands are inverted, so it needn't be nearer the real one than the gap without."], "caution": "Some of these results are doubtful; see the notes after them.", "structure": {"cell": {"a": 8.696, "b": 4.34, "c": 9.998, "beta": 101.58}, "sites": [["Ag", "2e", 0.0698, 0.25, 0.0822], ["Bi", "2e", 0.6797, 0.25, 0.6425], ["Sn", "2e", 0.1999, 0.25, 0.7872], ["Te", "2e", 0.0738, 0.25, 0.3644], ["Te", "2e", 0.5838, 0.25, 0.3352], ["Te", "2e", 0.729, 0.25, 0.9814]], "relaxed_in": "r²SCAN+rVV10", "starting_structure": "a calculated one from the Alexandria database"}, "values": {"host_band_gap_eV": 0.89, "stable_charges": [2, 0], "further_charges_may_be_stable": true, "transition_levels": [{"charges": "+2/0", "above_valence_band_eV": 0.54, "below_conduction_band_eV": 0.36}], "formation_energy_with_fermi_level_at_valence_band_top_eV": {"+2": 0.12, "0": 1.19}, "formation_energy_with_fermi_level_in_mid_gap_eV": 1.01, "growth_for_these_energies": {"favours_the_defect": "most", "chemical_potentials_from_elements_at_0_K_eV": {"Te": -0.27}, "in_equilibrium_with": ["the phases into which the crystal would decompose, in its place", "elemental Ag", "solid AgSnTe₂ (structure by analogy)", "solid SnTe from the Materials Project"]}, "opposite_growth": {"chemical_potentials_from_elements_at_0_K_eV": {"Te": -0.24}, "in_equilibrium_with": ["the phases into which the crystal would decompose, in its place", "elemental Ag", "solid Ag₂Te from the Materials Project"], "adds_to_formation_energy_eV": 0.02}}, "ground_state": {"method": "r²SCAN+rVV10", "program": "our DFT code", "energy_above_hull_meV_per_atom": 58, "magnetic_order": "none"}, "notes_on_the_results": {"notes": ["By its imaginary polar vibration the perfect crystal would distort at 0 K, and these numbers are for the undistorted form.", "Charges from +2 to 0 were calculated, in a supercell of 48 atoms whose images lie 11.9 Å apart. There, at one mean-value k-point, away from Γ, VASP relaxed nine defect structures with PBEsol, and then, with r²SCAN+rVV10, the best at each charge that the defect held. A relaxation stops, often at its first step in the second functional, once it is predicted to gain under 4 meV more in the first or 8 meV in the second, and that gain is counted. One that runs out of steps may have up to 50 meV left. The size correction (after Kumagai and Oba) uses a static permittivity taken as 51 to over 200 by axis. In our DFT code's perturbation theory with r²SCAN a polar vibration is imaginary, at 40i cm⁻¹, so the crystal has no static permittivity of its own, and that vibration is taken as real and very soft. Of two sites it is on the one that is lowest at a charge of +2, by 0.13 eV in PBEsol. Its other charges were started only there, and on another site its levels may differ.", "Aligned by the mean electrostatic potential, HSE06's valence-band top lies 0.16 eV below r²SCAN+rVV10's, and its conduction-band bottom 0.09 eV above r²SCAN+rVV10's, whose gap is 0.64 eV with the supercell's settings. These values leave out spin–orbit coupling, which narrows the ground state's gap by 0.26 eV. Unless it is said below, a deep level stays put while those edges move, so its depth changes by that edge's shift.", "The level (+2/0) takes more than one electron at once (negative U), and there the charge +1 lies 0.35 eV higher by a hydrogen-like estimate.", "At a charge of +2, one Ag atom nearby moves 1.5 Å away from the site, and then has 3 Te at 2.73 to 2.94 Å, 2 Ag at 2.89 to 3.04 Å and 1 Sn at 2.89 Å. At a charge of 0, one Sn atom nearby moves 1.3 Å away from the site, and then has 5 Te at 2.96 to 3.09 Å, while one other Sn atom moves 0.9 Å away from the site.", "These energies put the crystal 58 meV per atom above its competing phases of other formulas, so it is taken as level with them, which narrows the chemical potentials' range or fixes them.", "It didn't settle on every site, so a lower one may have been missed. No run was made at a negative charge, since the search stops where PBEsol shows no level of the defect's own for more electrons, so such a state isn't ruled out.", "No growth is in equilibrium with so unstable a crystal. Its own atoms' chemical potentials are on average 0.06 eV higher than those that are used, and one element's may be many times that, which would shift the formation energies, but not the levels."]}, "run_times": {"this_property": ["Our DFT code, r²SCAN single point, 2 runs (12 atoms): 11 s (30 k-points) and 23 s (100 k-points) on 4 vCPUs (AMD EPYC).", "Our DFT code, r²SCAN single point with band energies, 4 runs (12 atoms, 72 k-points): from 11 s (bands at 30 k-points) to 20 s (bands at 75 k-points) on 16 vCPUs (AMD EPYC), summing to 62 s.", "Our DFT code, r²SCAN single point with band energies (12 atoms, 70 k-points, bands at 4 k-points): 29 s on 4 vCPUs (Intel Xeon).", "Our DFT code, HSE06 single point with band energies (12 atoms, 48 k-points, bands at 9 k-points): 7.4 min on 16 vCPUs (Intel Xeon).", "Our DFT code, HSE06 single point (12 atoms, 48 k-points): 2.7 min on 16 vCPUs (AMD EPYC).", "Our DFT code, r²SCAN DFPT Γ-point phonons, permittivity and Born charges with their ground state (12 atoms, 72 k-points, 288-point k-mesh for the density and further k-points of its own for the field's response): 8.5 min on 16 vCPUs (Intel Xeon).", "pydefect, finite-size charge corrections, 8 runs: 2 s each on 4 vCPUs (Intel Xeon), summing to 16 s.", "Its runs, timed or not, include those on the perfect crystal, and any on an element, but not those behind its hull of competing phases."]}}